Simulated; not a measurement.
{"film": "amorphous In–Ga–Zn oxide (In:Ga:Zn = 2:1:1)", "defect": "one added H", "method": "Plane-wave PAW DFT in VASP 6.6.1, with the potentials In_d, Ga_d_GW, Zn, O and H, at 450 eV, in a periodic amorphous cell of about 72 metal atoms, made self-consistent at the one k-point (¼, ¼, ¼). Each run begins with a rough one in PBEsol, which in a charged cell gives a BRMIX warning, as it starts from neutral atoms. Every run is a single point at a structure that r²SCAN relaxed in our DFT code, in a cell that a learned potential had quenched. A defect's structure is a minimum from a search about one site. It needn't be the lowest there, nor its charge the stable one. The cell has one defect for about 100 O, and a uniform background cancels any charge. Its O are matched to the perfect film's by the least movement, which also names any vacant site, and a distance from the defect is from the nearest of that site and its H. r²SCAN and LAK are meta-GGAs, and HSE06 is a screened hybrid. A quadrupole coupling, as NMR sees it, is C_Q = eQV_zz/h, where V_zz is the largest principal value in size of the electric field gradient at the nucleus, with the atoms at rest and no spin. η is that tensor's asymmetry, from 0 to 1, and near 1 the sign of C_Q means little. Q is 2.85783 for ²H, −25.58 for ¹⁷O, 772 for ¹¹⁵In, 107 for ⁷¹Ga and 122 for ⁶⁷Zn, in mb (Pyykkö, Mol. Phys. 116, 1328, 2018), the last good to 8%. The cores are frozen, so their polarisation is left out. The atoms described are any H, any hydroxyl's O, the nearest metal to any H on metal and, where electrons are trapped, the nearby metal or pair of metals whose spheres gain most s electrons in r²SCAN. Beside an H, those must also match the metals that hold the electrons in our DFT code. If that leaves no O or no metal, the most changed one is added, which is that within 4 Å whose 1s level the defect moves most, up or down. In, Ga and Zn count as bonded to O within 2.65, 2.35 and 2.5 Å, and to H within 2.45, 2.2 and 2.25, and H to O within 1.3.", "film's_making": "The film is modelled by 8 cubic, periodic and stoichiometric cells of 171 atoms, with no surface and no hydrogen of their own. A learned potential cooled each from a melt, at 10 K/ps from 1,900 to 700 K, at no pressure. r²SCAN relaxed the cells to zero pressure, though a cube keeps a shear stress of about 1 GPa, and aged them: it put a vacancy (neutral, and +2) or a proton at each O, or a hydride beside each metal atom, relaxed, undid that and relaxed again, and kept any form that was over 0.04 eV lower with no O–O or metal–metal bond. A wider search can still find lower ones. A sputtered or ALD film isn't made so, and its structure may differ.", "known_errors": "Against PySCF's r²SCAN with all electrons in 11 small molecules, the gradients at In, Ga and Zn were on average 10 to 12% too small with the usual potentials, and 2 to 4% with semicore ones, which free the next s and p shells. With either they were about 4% too small at O, and 3% too large at H. In four cells of amorphous InGaZnO₄, semicore potentials raised In's by 10%, Ga's by 9% and Zn's by 4%. No value here is corrected for that. In five defects' cells with the usual potentials, a cutoff of 600 eV or four k-points moved an element's in r²SCAN by under 1% on average. No larger cell was tried, and no second code has repeated a film.", "lab_check": "Against seven measured couplings of Zn, Ga and O in crystalline oxides and hydroxides, r²SCAN's median miss was 20%, which misses our bar of 15%, LAK's 20% and HSE06's 18%. r²SCAN's were 20 to 26% too small at three Ga, 43% at the one Zn, and up to 17% too large at three O. With semicore potentials, which we tried afterwards, its median miss was 18%. We found none at In or H, or in a film.", "series": "Quadrupole couplings: added H atoms in amorphous In–Ga–Zn oxide (In:Ga:Zn = 2:1:1)", "cell": {"name": "cell 4, site 159", "atoms_with_no_defect": "In36 Ga18 Zn18 O99", "side_Å": 13.0, "film's_density_g/cm³": 6.1}, "charge": "−1", "hydrogen_is": "a hydroxyl", "atoms_within_4_Å_of_the_defect_or_described_below,_by_their_numbers_in_this_cell,_xyz_in_Å": "H 171: 0.00 0.00 0.00; O 159: 0.01 -0.98 -0.19; O 140: 0.33 1.73 0.14; In 20: 2.02 0.89 1.18; In 13: -1.63 -1.87 1.04; Zn 55: 0.36 2.12 -1.80; Zn 65: -2.25 -0.29 -1.71; In 4: 0.98 -1.35 -2.39; O 138: 2.79 -1.02 0.76; O 89: -1.48 1.36 -2.34; In 17: 1.50 -2.69 0.58; O 87: 1.03 0.23 2.98; O 104: -2.14 -0.35 2.41; Ga 39: -1.06 2.99 0.72; O 141: -3.19 -0.94 -0.14; O 126: -1.12 -1.68 -2.66; O 142: 1.46 0.76 -2.95; O 162: -2.71 2.11 0.28; O 148: 0.17 -2.77 2.19; O 153: 1.03 -3.32 -1.34; O 145: -1.15 2.58 2.60; In 5: -0.82 0.85 3.71; O 83: 3.14 -1.10 -2.02; O 84: -2.00 -3.42 -0.38; In 1: 1.86 4.35 -2.13", "about_this_form": ["This form is a minimum in r²SCAN, but not in HSE06. Relaxing it in HSE06 in our DFT code led to another structure, with a move of 0.6 Å. All values here, HSE06's included, are at r²SCAN's structure.", "Its H is bonded as at charge +1, and metals nearby trap the two further electrons. Except in Ga-rich films with no In, such forms nearly always lie over their site's form at +1 in HSE06, even with the Fermi level at the conduction edge.", "The film doesn't go back once this defect is undone, so its changes include a lasting rearrangement."], "nuclei": [{"nucleus": "²H of atom 171", "is": "a hydroxyl's H", "neighbours_(and_how_many_O_each_metal_has)": "nearest O at 0.993 and 1.76 Å; its O has In at 2.24 Å (6 O), In at 2.39 Å (5 O), In at 2.44 Å (6 O)", "C_Q_MHz": {"r²SCAN": 0.21, "LAK": 0.209, "HSE06": 0.211}, "η": {"r²SCAN": 0.03, "LAK": 0.03, "HSE06": 0.03}}, {"nucleus": "¹⁷O of atom 159", "is": "a hydroxyl's O", "neighbours_(and_how_many_O_each_metal_has)": "In at 2.24 Å (6 O), In at 2.39 Å (5 O), In at 2.44 Å (6 O); H at 0.993 Å", "from_the_defect_Å": 0.99, "in_the_perfect_film": "In at 2.16 Å (5 O), In at 2.19 Å (6 O), In at 2.28 Å (5 O), In at 2.40 Å (6 O)", "moved_from_there_Å": 0.32, "in_the_perfect_film_in_r²SCAN": {"C_Q_MHz": -2.42, "η": 0.41}, "C_Q_MHz": {"r²SCAN": -5.1, "LAK": -5.34, "HSE06": -5.12}, "η": {"r²SCAN": 0.95, "LAK": 0.88, "HSE06": 0.98}}, {"nucleus": "¹¹⁵In of atom 1", "is": "a metal with a share of the trapped electrons", "neighbours": "O at 2.16, 2.17 and 2.38 Å; nearest metal Zn at 2.71 Å", "from_the_defect_Å": 5.19, "in_the_perfect_film": "O at 2.04, 2.06, 2.12, 2.15 and 2.33 Å; nearest metal Zn at 3.14 Å", "moved_from_there_Å": 0.71, "s_electrons_gained_in_r²SCAN": 0.22, "in_the_perfect_film_in_r²SCAN": {"C_Q_MHz": 200, "η": 0.77}, "C_Q_MHz": {"r²SCAN": 386, "LAK": 389, "HSE06": 406}, "η": {"r²SCAN": 0.74, "LAK": 0.8, "HSE06": 0.77}}], "other_atoms_within_4_Å": {"columns": "the atom (and its neighbours), its distance from the defect in Å, C_Q in MHz in the perfect film in r²SCAN, the same here in r²SCAN, LAK and HSE06, and η here in r²SCAN", "rows": ["O 140 (InGaZn) 1.76 5.97 4.38 4.11 4.61 0.94", "In 20 (5 O) 2.51 -194 -203 -201 -211 0.48", "In 13 (6 O) 2.69 54 154 153 162 0.85", "Zn 55 (3 O, was 4 O) 2.80 -24.1 14.7 15.2 15.3 0.38", "Zn 65 (4 O) 2.84 27.9 31.4 32.1 32.1 0.73", "In 4 (6 O) 2.92 -84 91 89 97 0.93", "O 138 (In3Zn) 3.06 -2.61 2.96 2.79 3.11 0.99", "O 89 (InGaZn2) 3.09 -3.04 3.96 3.81 4.03 0.52", "In 17 (5 O) 3.13 -195 215 214 -229 1.00", "O 87 (In3) 3.16 -3.71 4.14 3.87 4.36 0.59", "O 104 (In4) 3.24 1.41 -1.12 -1.03 -1.18 0.67", "Ga 39 (5 O) 3.26 11.5 15.0 15.2 15.2 0.36", "O 141 (In2Zn2, was In2Zn) 3.32 2.93 -1.72 -1.61 -1.78 0.68", "O 126 (In2Zn2) 3.34 3.04 3.09 2.87 3.25 0.70", "O 142 (In2GaZn) 3.38 2.55 1.71 1.62 1.86 0.88", "O 162 (In2Ga) 3.45 4.62 4.97 4.61 5.24 0.16", "O 148 (In3Ga) 3.54 3.10 2.92 2.70 3.09 0.85", "O 153 (In4) 3.72 2.48 -2.81 -2.59 -3.01 0.54", "O 145 (In2Ga2, was InGa2) 3.84 3.88 2.53 2.38 2.64 0.64", "In 5 (6 O) 3.89 202 231 228 243 0.89", "O 83 (In2Ga) 3.89 5.28 5.42 4.99 5.67 0.09", "O 84 (In2Zn2) 3.98 1.72 1.54 1.42 1.66 0.69"]}, "run_times": ["r²SCAN ground state, with core levels and field gradients, in VASP, 2 runs (171 to 172 atoms): 377 to 772 s each on 16 vCPUs (AMD EPYC).", "LAK ground state, with core levels and field gradients, in VASP (172 atoms): 808 s on 16 vCPUs (AMD EPYC).", "HSE06 ground state, with core levels and field gradients, in VASP (172 atoms): 3,332 s on 16 vCPUs (AMD EPYC)."]}